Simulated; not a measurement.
{"formula": "TlSr2Cu2AmO7", "space_group": "Pmm2", "property": "magnetic ground state among collinear orders", "method": {"name": "r²SCAN", "program": "dft", "known_error": "On compounds of Ce, Yb and the actinides in our tests, it told rightly whether a magnet has a net moment or is an antiferromagnet in 29 of 41, and gave moments to 30 of 43 that have no magnetic order."}, "notes": ["The moments are spins alone, and a site's is that within a sphere whose radius is about 0.4 of its atom's shortest bond.", "The values with spin–orbit coupling rest on a further run, with no atom moved and the spins started along c. All the others leave it out.", "Nearly all the compounds of Am from which the hull is built are copies of like elements' compounds, so a missing competing phase is likelier than usual.", "r²SCAN binds monovalent Cu in oxides too weakly against divalent Cu and the metal, by about 0.1 eV for each Cu atom in our test against measurement. So it makes Cu₂O unstable against CuO and Cu, though the real one is stable.", "A partly filled 5f shell has several states in r²SCAN, and a calculation can end in one that is up to 0.1 eV per atom above the lowest, with another gap and another ranking of the magnetic orders. In our tests against measurement, r²SCAN bound trivalent americium too weakly, by about 0.8 eV for each Am atom, and tetravalent by 0.4. So it can make americium divalent where it really isn't.", "The moments on americium are the spins alone, without the orbital moment. In trivalent americium, the usual kind, the orbital moment cancels the spin, so americium may really have no moment.", "The fillings of the 5f orbitals in these states weren't compared, so some of the difference between them may not be a coupling of the spins.", "r²SCAN puts the filled 5f levels of americium too high and the empty ones too low, which can close a gap.", "Without a U, r²SCAN can turn an insulating oxide or halide with moments into a metal.", "r²SCAN can give a metal moments that are too large, or that the real one lacks, and can choose the wrong order."], "caution": "Some of these results are doubtful; see the notes after them.", "values": {"magnetic_order": "antiferromagnetic", "kind_of_order_is_decided_in_this_method": true, "net_moment_μB_per_formula_unit": 0.0, "site_moments_μB": {"Cu": [0.45, -0.45], "Am": [5.4, -5.4]}, "with_spin_orbit": {"sizes_of_spin_moments_μB": {"Cu": 0.42, "Am": 5.17}}, "without_it_on_the_same_k_points": {"sizes_of_spin_moments_μB": {"Cu": 0.45, "Am": 5.4}}, "list_of_orders": [{"order": "the ground state's order (spins opposed in half of the Am–Cu pairs at 3.18 Å, none of the Cu–Cu pairs at 3.33 Å, all at 3.82 Å, all of the Am–Am pairs at 3.82 Å, all of the Cu–Cu pairs at 3.84 Å, all of the Am–Am pairs at 3.84 Å and all of the Cu–Cu pairs at 8.71 Å)", "energy_meV_per_magnetic_atom": -84}, {"order": "spins opposed in half of the Am–Cu pairs at 3.18 Å, none of the Cu–Cu pairs at 3.33 Å, all at 3.82 Å, all of the Am–Am pairs at 3.82 Å, all of the Cu–Cu pairs at 3.84 Å, all of the Am–Am pairs at 3.84 Å and none of the Cu–Cu pairs at 8.71 Å", "energy_meV_per_magnetic_atom": -83}, {"order": "spins opposed in half of the Am–Cu pairs at 3.18 Å, all of the Cu–Cu pairs at 3.33 Å, all at 3.82 Å, all of the Am–Am pairs at 3.82 Å, all of the Cu–Cu pairs at 3.84 Å, all of the Am–Am pairs at 3.84 Å and all of the Cu–Cu pairs at 8.71 Å", "energy_meV_per_magnetic_atom": -82}, {"order": "parallel spins (0.1 μB on Cu)", "energy_meV_per_magnetic_atom": 0}]}, "structure": {"cell": {"a": 3.826, "b": 12.044, "c": 3.84}, "sites": [["Tl", "1a", 0, 0, 0], ["Sr", "2h", 0.5, 0.2061, 0.4458], ["Cu", "2g", 0, 0.3605, 0.9432], ["Am", "1d", 0.5, 0.5, 0.4435], ["O", "1c", 0.5, 0, 0.3663], ["O", "2g", 0, 0.1727, 0.927], ["O", "2g", 0, 0.3744, 0.4431], ["O", "2h", 0.5, 0.3748, 0.9441]], "relaxed_in": "r²SCAN", "starting_structure": "a guess, made by putting other elements into another crystal's structure, with its cell estimated from like compounds, by learned potentials and a fit to DFT's volumes"}, "ground_state": {"method": "r²SCAN", "program": "dft", "energy_above_hull_meV_per_atom": 29}, "notes_on_the_results": {"notes": ["By their coarse meshes of k-points, the list's energies can be several meV off.", "Spins are opposed in all of the Am–Am pairs at 3.83 Å and in none at 5.42 Å. The spins form alternating (111) layers, 2.6 Å apart. The pairs that O bridges at over 140° are Cu–O–Cu at 3.83 Å (170°), all opposed.", "This is the lowest state found from 17 collinear starts. The list's distances and energies, per Am, are from rougher runs with fewer k-points, on the structure relaxed from parallel spins. With the two compared states relaxed and with the full k-points, this state lies 86 meV per Am below parallel spins. The list leaves out further states, from −82 up.", "Spin–orbit coupling takes the ground state's density of states at the Fermi level from 0.10 to 0.37 per eV per atom."]}}